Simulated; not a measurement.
{"formula": "La6Cu2Zn", "space_group": "Immm", "property": "Bader charges", "method": {"name": "r²SCAN, with Bader's analysis of the density", "program": "our DFT code", "known_error": "In our tests on over 100 crystals, our DFT code's and VASP's mean charges of an element differed by 0.01 e in the median, and by about 0.3 e at most, in perchlorates, where our DFT code's match a calculation with all the electrons."}, "notes": ["Sites are numbered by element in the order of the structure's list, and are given only where an element's atoms differ by 0.05 e or more.", "A Bader charge is not an oxidation state: in a salt it's usually smaller, and in an alloy it also counts how the atoms share the space.", "Our own script averages the atoms' charges, and gives any maximum of the density on a bond between two like atoms of a non-metal or metalloid to those atoms.", "Electrons between the atoms, as in an electride, count as an atom's unless the density has a maximum there."], "values": {"mean_charges_e": {"La": 0.73, "Cu": -1.4, "Zn": -1.59}, "charges_of_unlike_sites_e": {"La1": 0.58, "La2": 0.82, "La3": 0.79, "Zn1": -1.69, "Zn2": -1.49}, "mean_basin_volumes_Å3": {"La": 30.7, "Cu": 25.2, "Zn": 33.4}}, "structure": {"cell": {"a": 9.585, "b": 10.569, "c": 10.57}, "sites": [["La", "8l", 0, 0.3167, 0.2433], ["La", "8m", 0.1914, 0, 0.1622], ["La", "8n", 0.2798, 0.3317, 0], ["Cu", "4g", 0, 0.1767, 0], ["Cu", "4i", 0, 0, 0.3792], ["Zn", "2b", 0, 0.5, 0.5], ["Zn", "2d", 0.5, 0, 0.5]], "relaxed_in": "r²SCAN", "starting_structure": "a calculated one from the Alexandria database"}, "ground_state": {"method": "r²SCAN", "program": "our DFT code", "energy_above_hull_meV_per_atom": 40, "magnetic_order": "none"}, "run_times": {"this_property": ["Our DFT code, r²SCAN single point with Bader charges (18 atoms, 192 k-points): 30 s on 16 vCPUs (AMD EPYC)."]}}